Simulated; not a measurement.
{"formula": "AgTa(PO4)2", "space_group": "C2/m", "property": "band gap", "method": {"name": "HSE06, without phonons or spin–orbit coupling, but for the values that name the coupling", "program": "dft", "known_error": "In our tests on 25 oxides of early transition metals to which it gave 2 to 4 eV, HSE06 missed the measured gap, mostly an edge of absorption, by 0.4 eV on average, and was usually too wide."}, "notes": ["The change that spin–orbit coupling makes to the gap is from HSE06 made self-consistent with it.", "Coordinates of k are in the reciprocal axes of the conventional cell."], "structure": {"cell": {"a": 8.653, "b": 5.262, "c": 8.106, "beta": 99.32}, "sites": [["Ag", "2a", 0, 0, 0], ["Ta", "2c", 0, 0, 0.5], ["P", "4i", 0.3159, 0, 0.2907], ["O", "4i", 0.1984, 0, 0.417], ["O", "4i", 0.239, 0, 0.1135], ["O", "8j", 0.0778, 0.2643, 0.6653]], "relaxed_in": "r²SCAN", "starting_structure": "a calculated one from the Alexandria database"}, "values": {"band_gap_eV": 3.86, "gap_type": "indirect", "valence_top_at": "zone-boundary point k = (0.5, 0.5, −0.5)", "conduction_bottom_at": "Γ", "least_direct_gap_eV": 3.91, "least_direct_gap_at": "Γ", "band_gap_with_spin_orbit_eV": 3.75, "least_direct_gap_with_spin_orbit_eV": 3.8}, "ground_state": {"method": "r²SCAN", "program": "dft", "energy_above_hull_meV_per_atom": 13, "band_gap_eV": 2.68, "band_gap_with_spin_orbit_eV": 2.56, "magnetic_order": "none"}, "run_times": {"this_property": ["HSE06 single point with band energies, 2 runs (12 atoms): 11 s (24 k-points, bands at 1 k-point) and 20 s (63 k-points, bands at 8 k-points) on 16 vCPUs (AMD EPYC).", "HSE06+SOC single point with band energies (12 atoms, 24 k-points, bands at 1 k-point): 1.9 min on 16 vCPUs (AMD EPYC).", "Together these used 39 vCPU-minutes."]}}